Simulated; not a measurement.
{"formula": "Fr2VI6", "space_group": "R-3m", "property": "band gap", "method": {"name": "HSE06, without phonons or spin–orbit coupling", "program": "dft", "known_error": "In our tests on 44 magnetic insulators of 3d metals, HSE06 missed the measured gap, mostly an edge of absorption, by 0.7 eV on average, and was usually too wide."}, "notes": ["The least direct gap is taken within one spin.", "Spin–orbit coupling, which is left out, may narrow this gap.", "In our tests on 207 iodides, it took 0.2 eV off the gap in the median, and up to 0.5.", "HSE06 can hold up moments and open a false gap in a compound that is really a metal, as many with one d electron or a mixed valence are.", "HSE06 with spin–orbit coupling isn't set up here for magnets.", "Coordinates of k are in the reciprocal axes of the conventional cell.", "The remaining notes are on the crystal's structure and ground state.", "Nearly all the compounds of Fr from which the hull is built are copies of like elements' compounds, so a missing competing phase is likelier than usual.", "r²SCAN+U+rVV10 can choose the wrong magnetic order, or give one to a crystal that really has none.", "With a U, an order of the d orbitals can distort a crystal far more than it really does."], "caution": "Some of these results are doubtful; see the notes after them.", "structure": {"cell": {"a": 8.103, "c": 19.728}, "sites": [["Fr", "6c", 0, 0, 0.2494], ["V", "3a", 0, 0, 0], ["I", "18h", 0.162, 0.838, 0.0806]], "relaxed_in": "r²SCAN+U+rVV10 (U = 1 eV on V)", "starting_structure": "a guess, made by putting other elements into another crystal's structure, with its cell estimated from like compounds, by learned potentials and a fit to DFT's volumes"}, "values": {"band_gap_eV": 0.82, "gap_type": "indirect", "valence_top_at": "Γ", "conduction_bottom_at": "zone-boundary point k = (0, 0.5, 1)", "least_direct_gap_eV": 0.86, "least_direct_gap_at": "zone-boundary point k = (0, 0.5, 1)", "band_gap_with_spin_orbit_eV": null, "sizes_of_the_largest_moments_within_atomic_spheres_μB": {"V": 1.31}}, "ground_state": {"method": "r²SCAN+U+rVV10", "program": "dft", "energy_above_hull_meV_per_atom": 54, "band_gap_eV": 0.0, "band_gap_with_spin_orbit_eV": 0.0, "magnetic_order": "ferromagnetic", "kind_of_order_is_decided_in_this_method": false}, "notes_on_the_results": {"notes": ["Both edges belong to the majority spin.", "HSE06's run for the gap ends with other moments than the ground state's: the net moment per formula unit goes from 1.33 to 1.00 μB.", "The structure was relaxed as a metal's, since r²SCAN+U+rVV10 leaves it no gap.", "The remaining notes are on the crystal's structure and ground state.", "The crystal's structure is within 0.1 Å of space group Fm-3m.", "The crystal's relaxation began in space group Fm-3m with 9 atoms in the primitive cell, and didn't keep that symmetry.", "The magnetic order is undecided, since the lowest states are too close to rank with confidence.", "The crystal comes out as a metal with its U, which suits insulators: a U favours moments, and an order of charges or orbitals that would open a gap can be missed.", "Spin–orbit coupling takes the ground state's density of states at the Fermi level from 1.20 to 0.90 per eV per atom. So large a change may come from a sharp peak, and is then unreliable."]}, "run_times": {"this_property": ["HSE06 single point with band energies, 3 runs (9 atoms, 3×3×3 k-mesh, spin-polarised): from 37 s (bands at 5 k-points) to 67 s (bands at 6 k-points) on 32 vCPUs (Intel Xeon), summing to 2.4 min.", "PBEsol+U single point, 6 runs (9 atoms, 9 k-points, spin-polarised): 16 s to 1.7 min each on 4 vCPUs (Intel Xeon), summing to 3.5 min.", "PBEsol+U search for the lowest filling of the orbitals (9 atoms, 9 k-points, spin-polarised, light settings): 2.5 min on 4 vCPUs (Intel Xeon).", "Together these used 1.7 vCPU-hours."]}}